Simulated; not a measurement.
{"property": "core-level binding energies and their shifts (XPS)", "surface": "aminated monoclinic HfO₂(001), with 3.8 bridging NH₂ and 3.8 bridging OH per nm²", "species": "EtSH (ethanethiol), adsorbed whole. Its S is bonded to 1 Hf of the surface. It accepts 1 hydrogen bond.", "structure_from": "r²SCAN+rVV10 in our DFT code relaxed it, after a search with a learned potential. It's the lowest structure found in which the adsorbate stays whole, and its reactions, which may lead lower, weren't searched for. In that functional it lies at -0.72 eV from the clean slab and the free adsorbate.", "series": ["Core levels after adsorption of ethyl compounds, EtX, on aminated monoclinic HfO₂(001), with 3.8 bridging NH₂ and 3.8 bridging OH per nm², changing the head group X", "Core levels after adsorption of EtSH on monoclinic HfO₂(001), changing how the surface is ended"], "slab": "The slab was cut from the bulk crystal, with 4 trilayers, of which the lowest is held. NH₃ was split on it, at places that were sought with the learned potential PET-MAD and ranked in r²SCAN+rVV10. Its back has the same ending, which is held too. Here its cell has 30 H, 8 N, 64 O, 32 Hf, 2 C and S in all, on 1.06 nm², which makes 0.95 of the added species per nm². The clean face is metastable, as a rearranged form of a slab of 128 atoms lies about 0.5 eV lower in r²SCAN+rVV10.", "definition": "A binding energy is the energy that takes one electron out of that atom's core shell, with the other electrons relaxed and the nuclei held, as in the main line of an X-ray photoelectron spectrum (XPS). It counts from the clean face's vacuum level, with the substrate's own lines held where they are on the clean face, as spectra are aligned in practice. A measured spectrum counts from the sample's Fermi level, and so lies several eV lower, so it's the distances between the lines here, the substrate's included, that compare with one. A shift is this line less the other, so that a positive one is a higher binding energy. Its initial-state part is the change in the depth of the shell's Kohn–Sham level without a hole, and its final-state part is the rest, which is negative where the hole is better screened. Satellites, multiplets and vibrations are left out.", "method": "Plane-wave PAW DFT in VASP 6.6.1, in r²SCAN, HSE06 and PBEsol, all on that one structure, with a cutoff of 450 eV, real-space projectors, Gaussian smearing of 0.05 eV, the Γ point, and the Coulomb kernel cut off across the vacuum. The PAW files are H, N_GW, O, Hf_sv_GW, C and S_GW. Each energy is the difference of two self-consistent total energies, with and without the hole (ΔSCF). The hole is spherical and has no spin, and the rest of the core is frozen. The runs have no spin. The electron leaves the slab. Our own classical correction turns the thin slab, with a hole in every cell, into a thick solid with one hole. It treats the hole as a charge in a layered dielectric (after Komsa and Pasquarello, Phys. Rev. Lett. 110, 095505, 2013), whose permittivity is the slab's own answer to a field in r²SCAN. With a hole the bands' fillings are held, with few or no empty bands, so VASP's warnings of too few bands and of their order are expected. The energy is minimised until a step gains under 3 meV, or for at most 16 steps (twice, if those still gain over 30), in PBEsol from the ground state's orbitals, and then in each other functional from the last one's. That aims at the state which grows out of the ground state, though where the hole pulls an empty level down, electrons can drift into it. Charges are Bader's, from critic2, and count the hole's own. They're only a rough guide to a shift, since a hole makes its atom's basin swell, and the border between two atoms of one element moves easily. So a species' gain of Bader electrons overstates what the hole draws from the slab, most of all where its atom is bonded to the surface. A bond here is a distance within about 0.4 Å of the sum of two covalent radii.", "scale": "The calculation gives only differences, so each functional is made to match one measured line of each element, which no shift depends on: S 2p3/2 at 170.2 eV in H2S gas (as given by Jolly, 1980); C 1s at 290.84 eV in CH4 gas (as given by Wang and Chong, 2025); Hf 4f7/2 at 14.2 eV from the Fermi level in hafnium (as given by the X-Ray Data Booklet), with HSE06 made to match r²SCAN on HfCl4 gas instead; O 1s at 539.9 eV in H2O gas (as given by Ozaki et al., 2016). ", "known_errors": "Our lab check was on OH, water and small molecules on oxides, half of them on TiO₂. r²SCAN missed 14 measured shifts between two lines of one element in one sample by 0.30 eV on average, or 11% of their mean size (HSE06 by 0.31 eV and PBEsol by 0.29 eV), and by 1.1 at most, and had the right sign in 14 of the 14 of 0.2 eV or more. It missed 4 distances between lines of unlike elements by 0.34 eV on average, or 0.16% (HSE06 by 0.26 eV and PBEsol by 0.53 eV), and by 0.5 at most. That met our own marks. It had no case like this one, with such a species on this sort of substrate, so these values' errors may be larger. A transition metal's own line in a compound is less sure: r²SCAN missed 6 measured shifts of Ti, Cr, Fe and Co between gases by 0.45 eV on average, or 18% (HSE06 by 0.30 eV). The scale of Hf is set in a metallic crystal, and carries over to other materials less well. On such scales r²SCAN's binding energies of gases were off from measurements by -0.1 to +0.1 eV for Sn, -1.2 to -0.3 eV for Ti, -1.1 to -0.3 eV for Cr, +0.3 to +0.4 eV for Fe and +0.2 to +0.9 eV for Co (at most 0.3%), and no other element was tested. A distance between such a line and another element's has that error too, and shifts between like compounds should be surer. On the molecules by which we chose the PAW files, r²SCAN's shifts differed on average from those of all-electron PySCF, whose whole core relaxes, by 0.29 eV for S (6%; 6 molecules; 0.05 eV in the final-state part alone), 0.05 eV for C (1%; 10 molecules; 0.03 eV in the final-state part alone), 0.04 eV for Hf (2%; 3 molecules; 0.25 eV in the final-state part alone) and 0.03 eV for O (2%; 8 molecules; 0.05 eV in the final-state part alone). In tests on a few insulators and semiconductors, a line moved by 0.03 eV on average and 0.16 at most with the holes twice as far apart, at the same coverage (21 holes, in PBEsol); by 0.03 eV on average and 0.10 at most with a thicker slab (9 holes, in PBEsol); by 0.01 eV on average and 0.08 at most with a finer k-mesh (15 holes, in PBEsol); by 0.03 eV on average and 0.13 at most with a cutoff of 600 eV and exact projectors (9 holes, in r²SCAN). Between our thin slabs of one compound, the distance of the substrate's own lines from each other varies by up to about 0.4 eV (0.7 in SrTiO₃). No shift of a surface species from a free molecule was checked against measurements, and such a one also has the error of the face's vacuum level. The lines are for this coverage, and include the field of the species in the other cells. In three PBEsol tests outside metals, a quarter of the coverage moved a line by 0.14 to 0.37 eV, or 14 to 27% of the species' change to the vacuum level. A line also depends on its structure: bonds 0.02 Å shorter moved one molecule's Hf 4f by 0.22 eV.", "substrate": {"about": "Its own lines are of a hole on one atom near the clean slab's middle, which is only 5 Å under its outermost atoms, moved by their initial-state shifts to the mean of that element's atoms there.", "binding_energy_eV": {"Hf 4f7/2": {"r²SCAN": 20.8, "HSE06": 20.77, "PBEsol": 20.41}, "O 1s": {"r²SCAN": 534.71, "HSE06": 534.7, "PBEsol": 534.81}}, "standard_deviation_of_those_atoms'_levels_in_r²SCAN_eV": {"Hf": 0.02, "O": 0.16}, "electronic_permittivity_in_the_slab's_middle_in_r²SCAN": 4.3, "change_of_the_vacuum_level_from_the_clean_face's_in_r²SCAN_eV": -0.59}, "lines": [{"line": "S 2p3/2", "atom": "S1", "which_is": "S in EtSH, bonded to H and C, and to Hf of the surface", "atoms_like_it_with_itself": 1, "bond_lengths_ang": {"H": [1.34], "C": [1.82], "surface Hf": [2.98]}, "hydrogen_bonds": ["accepted from N, 2.41 Å from the H"], "height_over_the_clean_face's_outermost_heavy_atom_ang": 1.4, "binding_energy_eV": {"r²SCAN": 168.58, "HSE06": 168.63, "PBEsol": 168.54}, "shifts": [{"from": "free EtSH's S bonded to H and C", "eV": {"r²SCAN": -0.59, "HSE06": -0.56, "PBEsol": -0.68}, "initial-state_part_in_r²SCAN_eV": 0.89, "final-state_part_in_r²SCAN_eV": -1.48}], "in_r²SCAN": {"bader_charge_without_and_with_the_hole_e": [-0.03, -0.05], "species'_gain_of_bader_electrons_with_the_hole": 0.16, "correction_for_the_hole's_images_already_included_eV": 3.48}}, {"line": "C 1s", "atom": "C2", "which_is": "C in EtSH, bonded to 2 H, C and S", "atoms_like_it_with_itself": 1, "bond_lengths_ang": {"H": [1.09, 1.09], "C": [1.52], "S": [1.82]}, "height_over_the_clean_face's_outermost_heavy_atom_ang": 2.4, "binding_energy_eV": {"r²SCAN": 290.67, "HSE06": 290.74, "PBEsol": 290.62}, "shifts": [{"from": "free EtSH's C bonded to 2 H, C and S", "eV": {"r²SCAN": -0.87, "HSE06": -0.82, "PBEsol": -0.96}, "initial-state_part_in_r²SCAN_eV": 0.46, "final-state_part_in_r²SCAN_eV": -1.33}], "in_r²SCAN": {"bader_charge_without_and_with_the_hole_e": [-0.13, -1.07], "species'_gain_of_bader_electrons_with_the_hole": 0.16, "correction_for_the_hole's_images_already_included_eV": 3.58}}, {"line": "C 1s", "atom": "C3", "which_is": "C in EtSH, bonded to 3 H and C", "atoms_like_it_with_itself": 1, "bond_lengths_ang": {"H": [1.09, 1.09, 1.09], "C": [1.52]}, "height_over_the_clean_face's_outermost_heavy_atom_ang": 2.5, "binding_energy_eV": {"r²SCAN": 290.22, "HSE06": 290.25, "PBEsol": 290.15}, "shifts": [{"from": "free EtSH's C bonded to 3 H and C", "eV": {"r²SCAN": -0.68, "HSE06": -0.66, "PBEsol": -0.77}, "initial-state_part_in_r²SCAN_eV": 0.47, "final-state_part_in_r²SCAN_eV": -1.15}], "in_r²SCAN": {"bader_charge_without_and_with_the_hole_e": [0.02, -1.08], "species'_gain_of_bader_electrons_with_the_hole": 0.1, "correction_for_the_hole's_images_already_included_eV": 3.66}}, {"line": "Hf 4f7/2", "atom": "Hf4", "which_is": "surface Hf bonded to 5 O and N, and to S of the species", "atoms_like_it_with_itself": 1, "bond_lengths_ang": {"O": [2.0, 2.07, 2.08, 2.16, 2.23], "N": [2.21], "species S": [2.98]}, "height_over_the_clean_face's_outermost_heavy_atom_ang": -1.2, "binding_energy_eV": {"r²SCAN": 20.6, "HSE06": 20.58, "PBEsol": 20.22}, "shifts": [{"from": "the substrate's own line", "eV": {"r²SCAN": -0.2, "HSE06": -0.2, "PBEsol": -0.19}, "initial-state_part_in_r²SCAN_eV": -0.28, "final-state_part_in_r²SCAN_eV": 0.08}], "in_r²SCAN": {"bader_charge_without_and_with_the_hole_e": [2.58, 2.69], "correction_for_the_hole's_images_already_included_eV": 3.08}}], "agreement_of_the_functionals": {"shifts_whose_sign_they_agree_on": 4, "shifts_whose_sign_they_disagree_on": 0, "their_mean_span": "0.09 eV, or 16% of the shifts' mean size"}, "clean_face's_top_atoms'_binding_energies_in_r²SCAN_eV": ["Hf bonded to 5 O and N, 1.3 Å deep: 20.60", "Hf bonded to 6 O and N, 1.6 Å deep: 20.81"], "structure": {"about": "In Å, with z along the outward normal. The atoms with lines are numbered, and the rest of the species and the slab's nearest atoms follow.", "cell_ang": [[10.179, 0.0, 0.0], [0.0, 10.368, 0.0], [0.0, 0.0, 25.0]], "atoms": ["S1 0.00 0.00 0.00", "C2 1.22 -0.91 1.00", "C3 0.91 -2.39 1.15", "Hf4 -0.90 -1.04 -2.64", "H 1.69 -2.88 1.73", "H -0.04 -2.54 1.68", "H 0.83 -2.88 0.18", "H 1.29 -0.42 1.97", "H 2.15 -0.74 0.46", "H -1.11 -0.35 0.67", "O -2.42 -0.06 -1.80", "O 0.30 0.54 -3.21", "O -1.45 -2.50 -4.02", "H 2.92 -2.43 -0.58", "O 0.97 -2.05 -2.31", "N -1.71 -2.66 -1.38", "O -1.95 0.01 -4.31", "H -1.07 -3.37 -1.06", "H -0.98 1.92 -1.08", "O 2.74 -0.06 -1.80", "H 1.58 -1.33 -2.00", "H -2.25 -2.38 -0.57", "H -3.52 -1.27 -1.99", "N 3.44 -2.67 -1.42", "Hf -2.99 1.49 -2.97", "N -1.69 2.56 -1.41", "Hf -2.98 -3.70 -2.97", "O -4.14 -2.00 -2.28", "Hf -0.38 1.12 -5.23", "Hf -2.59 -1.50 -5.66", "Hf 2.12 -3.72 -2.99", "H 4.08 1.84 -1.07", "H 4.13 -3.36 -1.14"]}, "run_times": ["the ground state of a slab in VASP, in PBEsol and then r²SCAN and then HSE06, with its answer to a field (137 atoms): 1,944 s on 16 vCPUs (AMD EPYC).", "a core hole of a slab in VASP, in PBEsol and then r²SCAN and then HSE06, 4 runs (137 atoms): 1,225 to 1,739 s each on 16 vCPUs (AMD EPYC, Intel Xeon)."]}